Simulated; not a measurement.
{"formula": "Ba2Sr2BiSbO", "space_group": "I4mm", "property": "dielectric response", "method": {"name": "r²SCAN perturbation theory for the field, and r²SCAN+rVV10 finite displacements for the vibrations, at 0 K", "program": "dft", "known_error": "In our tests against measurements, in r²SCAN, electronic permittivities of main-group and closed-shell compounds were typically 4% too high (65 crystals), and static ones from 20 to 40 were 16% off (20, mostly measured at room temperature)."}, "notes": ["In our tests on crystals that have gaps under 1.5 eV and no Pb or Bi, the electronic permittivity was up to 40% off.", "The indices and the reflectance, at normal incidence, hold well below the gap and above the vibrations, and the polarisability is by Clausius and Mossotti's relation. A single permittivity is a mean over directions, and the single index and the reflectance follow from the mean electronic permittivity. The principal indices are listed lowest first, and the birefringence is their spread.", "Tensors have x along a and y in the plane of a and b, and a Born tensor is that of the atom at its site's listed position, with a row for each direction of the field. An element's sites are numbered in the structure's order.", "The listed frequencies are harmonic, at Γ and transverse, with each degenerate set given once. Stability away from Γ wasn't calculated.", "The static permittivity is for a cell that keeps its shape, so it leaves out any part from a piezoelectric strain.", "The remaining notes are on the crystal's structure and ground state.", "The ground state's two gaps alone don't show whether spin–orbit coupling has inverted the bands.", "Without spin–orbit coupling, the gap in r²SCAN+rVV10 of a compound of Pb, Bi or Po can be far wider than the real one, as it is in PbTe and Bi₂Te₃.", "With spin–orbit coupling a gap in r²SCAN+rVV10 is usually too narrow, unless the bands are inverted, so it needn't be nearer the real one than the gap without."], "caution": "Some of these results are doubtful; see the notes after them.", "values": {"static_permittivity": 22.5, "electronic_permittivity": 8.04, "ionic_permittivity": 14.5, "refractive_index": 2.84, "principal_refractive_indices": [2.686, 2.908, 2.908], "birefringence": 0.221, "reflectance_below_the_gap": 0.229, "electronic_polarisability_Å3_per_formula_unit": 38.9, "static_permittivity_tensor": [[19.0, 0, 0], [0, 19.0, 0], [0, 0, 29.6]], "electronic_permittivity_tensor": [[8.46, 0, 0], [0, 8.46, 0], [0, 0, 7.22]], "born_charges_e": [{"site": "Ba1", "mean": 2.6, "tensor": [[2.66, 0, 0], [0, 2.66, 0], [0, 0, 2.5]]}, {"site": "Ba2", "mean": 2.51, "tensor": [[2.64, 0, 0], [0, 2.64, 0], [0, 0, 2.26]]}, {"site": "Sr", "mean": 2.3, "tensor": [[2.68, 0, 0], [0, 2.06, 0], [0, 0, 2.17]]}, {"site": "Bi", "mean": -3.17, "tensor": [[-3.33, 0, 0], [0, -3.33, 0], [0, 0, -2.86]]}, {"site": "Sb", "mean": -3.38, "tensor": [[-3.44, 0, 0], [0, -3.44, 0], [0, 0, -3.27]]}, {"site": "O", "mean": -3.16, "tensor": [[-3.26, 0, 0], [0, -3.26, 0], [0, 0, -2.97]]}], "infrared_active_frequencies_cm-1": [54, 58, 77, 87, 88, 96, 98, 115, 153, 222, 256], "permittivity_that_each_adds": [0.14, 6.06, 1.37, 0.18, 1.28, 0.24, 2.57, 0.31, 0.12, 0.68, 1.56], "other_optical_frequencies_cm-1": [94], "highest_polar_longitudinal_frequency_cm-1": 293}, "structure": {"cell": {"a": 5.078, "c": 18.033}, "sites": [["Ba", "2a", 0, 0, 0], ["Ba", "2a", 0, 0, 0.3345], ["Sr", "4b", 0, 0.5, 0.1631], ["Bi", "2a", 0, 0, 0.798], ["Sb", "2a", 0, 0, 0.5322], ["O", "2a", 0, 0, 0.1591]], "relaxed_in": "r²SCAN+rVV10", "starting_structure": "a calculated one from the Open Quantum Materials Database"}, "ground_state": {"method": "r²SCAN+rVV10", "program": "dft", "energy_above_hull_meV_per_atom": 0, "magnetic_order": "none"}, "notes_on_the_results": {"notes": ["The least direct gap is only 0.79 eV in r²SCAN+rVV10, whose gaps are usually too narrow, and spin–orbit coupling is left out, so the electronic permittivity and the figures that follow from it may be far off.", "Of the 14.5 that the ions add to the mean permittivity, 6.06 comes from the vibration at 58 cm⁻¹ (kinetic energy 62% Ba, 16% O and 16% Bi), 2.57 from that at 98 cm⁻¹ (61% Sb, 22% Sr and 17% Ba) and 1.56 from that at 256 cm⁻¹ (96% O). The lowest vibration that adds 0.1 or more is at 54 cm⁻¹ (44% Ba, 35% Bi and 19% Sb), and adds 0.14. The polar vibrations' mean frequency, weighted by what each adds and taken over inverse squares, is 74 cm⁻¹.", "The lowest optical vibration's kinetic energy is 44% Ba, 35% Bi and 19% Sb, and the highest one's 96% O.", "Spin–orbit coupling more than halves the gap in r²SCAN+rVV10, so these values, which leave it out, may be far off."]}, "run_times": {"this_property": ["r²SCAN+rVV10 finite-difference Γ-point phonons with their ground state (7 atoms, 243 k-points): 63 s on 16 vCPUs (AMD EPYC).", "r²SCAN DFPT permittivity and Born charges with their ground state (7 atoms, 243 k-points, further k-points of its own for the field's response): 2.0 min on 16 vCPUs (AMD EPYC).", "Together these used 49 vCPU-minutes."]}}